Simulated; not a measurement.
{"formula": "Ba6SrZr(BO3)6", "space_group": "R-3", "property": "point defect", "of": {"defect": "K on Ba's site"}, "method": {"name": "r²SCAN supercell at one k-point, searched from several starting structures in PBEsol, corrected for its size, and set against HSE06's band edges", "program": "VASP 6.6.1, with our DFT code for the band edges and the permittivity, and pydefect 0.10.1 for the correction", "known_error": "Twenty-four acceptors' levels were 0.26 eV from measured ones on average, and mostly too deep, and localised holes were up to 0.8 eV too deep; formation energies were 0.5 eV off for Schottky and Frenkel pairs, nearly all in halides, and a like calculation of neutral oxygen vacancies was 0.8 eV off."}, "notes": ["Charges from +1 to −1 were calculated, in a supercell of 64 atoms whose images lie 9.9 Å apart. There, at one mean-value k-point, away from Γ, VASP relaxed eight defect structures with PBEsol, and then, with r²SCAN, the best at each charge that the defect held. A relaxation stops, often at its first step in the second functional, once it is predicted to gain under 4 meV more in the first or 8 meV in the second, and that gain is counted. One that runs out of steps may have up to 50 meV left. The size correction (after Kumagai and Oba) uses a static permittivity of 11.6 to 12.1 by axis.", "The remaining notes are on the crystal's structure and ground state.", "The gap in r²SCAN is typically 20 to 30% too narrow, by our tests."], "caution": "Some of these results are doubtful; see the notes after them.", "values": {"host_band_gap_eV": 5.88, "stable_charges": [0, -1], "further_charges_may_be_stable": true, "transition_levels": [{"charges": "0/-1", "above_valence_band_eV": 1.43, "below_conduction_band_eV": 4.44, "kind": "hole localised at the defect"}], "formation_energy_with_fermi_level_at_valence_band_top_eV": {"0": 1.06, "-1": 2.5}, "formation_energy_with_fermi_level_in_mid_gap_eV": -0.44, "growth_for_these_energies": {"favours_the_defect": "most", "chemical_potentials_from_elements_at_0_K_eV": {"K": -2.2, "Ba": -5.28}, "in_equilibrium_with": ["O₂ gas at 1000 K and 1 bar", "solid KBO₂ from the Materials Project", "solid KBa₄(BO₃)₃ (structure by analogy)", "solid KSr₄(BO₃)₃ from the Materials Project", "solid K₂Zr(BO₃)₂ from the Materials Project"]}, "unpaired_electrons": {"0": 1, "-1": 0}, "capture_of_a_carrier": {"charge_before": 0, "captures": "electron", "zero_phonon_line_eV": 4.44, "relaxation_energy_eV": 1.23, "mean_phonon_energy_meV": 81, "huang_rhys_factor": 15.2, "classical_barrier_to_nonradiative_capture_eV": 2.09, "emission_peak_if_radiative_eV": 3.21, "emission_width_at_300_K_eV": 0.78}}, "structure": {"cell": {"a": 12.982, "c": 9.627}, "sites": [["Ba", "18f", 0.0371, 0.4678, 0.3092], ["Sr", "3a", 0, 0, 0], ["Zr", "3b", 0, 0, 0.5], ["B", "18f", 0.0596, 0.1925, 0.2433], ["O", "18f", 0.0092, 0.2575, 0.1995], ["O", "18f", 0.0377, 0.8692, 0.1605], ["O", "18f", 0.0423, 0.1517, 0.3822]], "relaxed_in": "r²SCAN", "starting_structure": "a calculated one from the Materials Cloud three-dimensional crystals database, as copied in the data set Massive Atomic Diversity"}, "ground_state": {"method": "r²SCAN", "program": "our DFT code", "energy_above_hull_meV_per_atom": 0, "magnetic_order": "none"}, "notes_on_the_results": {"notes": ["Aligned by the mean electrostatic potential, HSE06's valence-band top lies 0.82 eV below r²SCAN's, and its conduction-band bottom 0.39 eV above r²SCAN's, whose gap is 4.66 eV with the supercell's settings. Unless it is said below, a deep level stays put while those edges move, so its depth changes by that edge's shift.", "At the level (0/−1) the hole is localised on a pair of O that were 2.43 Å apart. Its energy is taken from the orbital that it empties, in the distorted cell with that orbital filled, since r²SCAN would spread it out, and moves with the valence-band top from r²SCAN to HSE06. It isn't known whether the defect can turn positive, since no starting structure put a second hole into the first one's distortion.", "At a charge of −1, it has 9 O at 2.65 to 3.21 Å and 3 B at 3.17 Å, where Ba had 9 O at 2.62 to 3.06 Å and 3 B at 3.12 to 3.22 Å. At a charge of 0 the defect has the localised hole. It is shared by two O, which close from 2.43 to 2.24 Å and hold 52% and 38% of its orbital.", "At a charge of 0 the defect can capture an electron from the conduction-band bottom, which frees 4.44 eV. The atoms then move, by 2.9 amu^½ Å in mass-weighted distance, and give 1.23 eV to phonons, so the emission peaks at 3.21 eV. Of that relaxation, 0.42 eV is the correction for the cell's size, mostly for the ions' polarisation beyond it. The motion and its forces are only those within the cell. By the forces that set off that motion, the phonons' mean energy is 81 meV, and so the Huang–Rhys factor is 15. That makes the band 0.74 eV wide at half its height in the cold, and 0.78 eV at 300 K. The two states' parabolas cross 2.1 eV up, which is the classical barrier to capture without light. Any error in HSE06's gap passes into these energies. Stiff modes rule the phonons' mean energy, so the Huang–Rhys factor is a lower bound. The electron is taken from its band's edge, though by this method it first traps itself in this crystal, by 1.08 eV, which would lower the zero-phonon line by as much. In our tests in GaN, this method's emission peaks were 0.15 to 0.9 eV too low.", "By this method a hole also traps itself in the perfect crystal, by 0.92 eV, so no more than the rest of its depth binds it to the defect.", "O₂ is taken as no richer than at 1000 K and 1 bar, and all else is at 0 K. With the Fermi level less than 3.38 eV below the conduction-band bottom its energy is below zero, so it would form until it had pushed the Fermi level back.", "Only the nearest neighbours are listed, so longer bonds may be left out. HSE06 often makes so wide a gap too narrow, by a few tenths of an eV or, in the widest, by over 2 eV, so levels may lie further from one edge or both than is given, and one just inside the true gap may be missed. The edges' error also passes into the formation energies of charged states, and of those with a shallow or localised carrier."]}, "run_times": {"this_property": ["Our DFT code, r²SCAN single point (32 atoms, 3×3×3 k-mesh): 8 s on 4 vCPUs (AMD EPYC).", "Our DFT code, HSE06 single point with band energies (32 atoms, 3×3×3 k-mesh, bands at 2 k-points): 2.4 min on 16 vCPUs (AMD EPYC).", "Our DFT code, r²SCAN single point with band energies (32 atoms, 54 k-points, bands at 4 k-points): 21 s on 4 vCPUs (Intel Xeon 6975P-C).", "Our DFT code, r²SCAN DFPT Γ-point phonons, permittivity and Born charges with their ground state (32 atoms, 3×3×3 k-mesh, further k-points of its own for the field's response): 65 s on 16 vCPUs (AMD EPYC).", "pydefect, finite-size charge corrections, 17 runs: 2 to 4 s each on 4 vCPUs (AMD EPYC), summing to 50 s.", "Its runs, timed or not, include those on the perfect crystal, and any on an element, but not those behind its hull of competing phases."]}}